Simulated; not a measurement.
{"formula": "La3ScSe4", "space_group": "Cmmm", "property": "electric field gradients and quadrupole couplings", "method": {"name": "r²SCAN+rVV10", "program": "dft", "known_error": "In our tests on 74 crystals, 83 quadrupole couplings of various elements lay typically 10% from the measured ones, and within 25% four times in five, though small ones can be far off."}, "notes": ["The gradients are for atoms at rest. Vzz is the tensor's principal value of largest size. A coupling is the size of eQVzz/h, for the isotope's tabulated quadrupole moment Q (Stone, IAEA, INDC(NDS)-0833, 2021). A site's number counts its element's sites in the structure's order."], "caution": "Some of these results are doubtful; see the notes after them.", "structure": {"cell": {"a": 8.457, "b": 11.862, "c": 4.17}, "sites": [["La", "2a", 0, 0, 0], ["La", "4f", 0.25, 0.25, 0.5], ["Sc", "2b", 0.5, 0, 0], ["Se", "4h", 0.2735, 0, 0.5], ["Se", "4i", 0, 0.2629, 0]], "relaxed_in": "r²SCAN+rVV10", "starting_structure": "a calculated one from the Alexandria database"}, "values": {"sites": {"La1": {"Vzz_1e21_V_per_m2": 0.8, "asymmetry": 0.73, "isotope": "139La", "quadrupole_coupling_size_MHz": 3.98, "highest_NQR_line_MHz": 0.804}, "La2": {"Vzz_1e21_V_per_m2": -2.31, "asymmetry": 0.6, "isotope": "139La", "quadrupole_coupling_size_MHz": 11.5, "highest_NQR_line_MHz": 2.38}, "Sc": {"Vzz_1e21_V_per_m2": -0.36, "asymmetry": 0.01, "Vzz_axis": "along b (towards a neighbouring Se)", "isotope": "45Sc", "quadrupole_coupling_size_MHz": 1.92, "highest_NQR_line_MHz": 0.41}, "Se1": {"Vzz_1e21_V_per_m2": -6.54, "asymmetry": 0.2}, "Se2": {"Vzz_1e21_V_per_m2": 6.13, "asymmetry": 0.15}}}, "ground_state": {"method": "r²SCAN+rVV10", "program": "dft", "energy_above_hull_meV_per_atom": 58, "magnetic_order": "none"}, "notes_on_the_results": {"notes": ["At Sc, a coarser mesh of k-points changes the gradient by 9%.", "At La1, La2, Se1 and Se2, a coarser mesh of k-points may change the gradient by up to a quarter, or by 0.04 × 10²¹ V/m² where it is small."]}, "run_times": {"this_property": ["r²SCAN+rVV10 single point with electric field gradients, 2 runs (8 atoms): 15 s (960 k-points) and 31 s (2,000 k-points) on 16 vCPUs (AMD EPYC)."]}}